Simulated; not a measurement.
{"formula": "Ag2NiPO4", "space_group": "Pmn2_1", "property": "relaxed structure and formation energy", "method": {"name": "r²SCAN+U (U = 2.4 eV on Ni)", "program": "dft", "known_error": "On oxides and halides with a U in our tests, it missed measured formation enthalpies by 0.03 eV per atom and volumes by 1% on average. Its competing phases and elements may have used any of our builds. Put on one zero, their energies agreed within 0.13 meV per atom in nine of ten, but about one magnetic run in fifty ended in another state."}, "notes": ["A learned potential took the relaxation's first steps, and DFT finished it. No distortion of lower symmetry was looked for, except any that an order of spins or orbitals brings, so the crystal may be unstable against one.", "The hull is built from a list of measured and predicted phases of these elements, in the same method. Most of those were relaxed by a learned potential and then loosely by DFT, which in a few left the potential's cell as it was.", "The energies of the metals with a U, and of O₂, F₂ and Cl₂, each have a shift that is fitted to measured formation enthalpies.", "The states at the Fermi level are averaged over about 0.1 eV.", "A label such as O1 counts that element's sites, in the structure's order.", "The formation energy is relative to fcc Ag, Ni's fitted energy, black P (measured enthalpies usually start from red P or else from white P, which lies higher) and O₂'s fitted energy.", "Our list of phases has no other structure of this formula, so none was compared.", "r²SCAN+U can choose the wrong magnetic order, or give one to a crystal that really has none."], "caution": "Some of these results are doubtful; see the notes after them.", "values": {"formation_energy_eV_per_atom": -1.334, "energy_above_hull_meV_per_atom": 183, "band_gap_eV": 0.0, "states_at_fermi_level_per_eV_per_atom": 0.09, "unenhanced_sommerfeld_coefficient_mJ_per_K2_per_mol_of_atoms": 0.22, "density_g_per_cm3": 5.86, "volume_Å3_per_atom": 13.09, "magnetic_order": "antiferromagnetic", "kind_of_order_is_decided_in_this_method": true, "net_moment_μB_per_formula_unit": 0.0, "dimensions_of_bonding": 3, "is_polar": true, "nearest_neighbours_Å": {"P–O": 1.54, "Ni–O": 1.94, "Ag–O": 2.4}, "neighbours": {"Ag": "5 O at 2.40 to 2.99 Å and 3 Ag (2 at 2.84 and 1 at 2.92 Å)", "Ni": "4 O (2 at 1.94, 1 at 1.97 and 1 at 1.99 Å) [NiO₄, with angles of 97, 100, 103 and 148°]", "P": "4 O (3 at 1.54 and 1 at 1.55 Å)", "O1": "1 P at 1.54 Å, 1 Ni at 1.97 Å (P–O–Ni 112°) and 2 Ag at 2.63 Å", "O2": "1 P at 1.55 Å, 1 Ni at 1.99 Å (P–O–Ni 122°) and 2 Ag at 2.67 Å", "O3": "1 P at 1.54 Å, 1 Ni at 1.94 Å (P–O–Ni 127°) and 3 Ag (1 at 2.40, 1 at 2.87 and 1 at 2.99 Å)"}, "shortest_distances_of_other_pairs_Å": {"Ag–Ni": 3.3}, "lowest_mixture_of_other_formulas": [{"formula": "Ni3(PO4)2", "space_group": "P2_1/c", "share_of_atoms": 0.542, "formation_energy_eV_per_atom": -1.996, "structure_is_from": "the Materials Project"}, {"formula": "Ag3PO4", "space_group": "C2/c", "share_of_atoms": 0.333, "formation_energy_eV_per_atom": -1.308, "structure_is_by_analogy": true}, {"formula": "Ag", "share_of_atoms": 0.125}], "energy_above_that_mixture_meV_per_atom": 183}, "structure": {"cell": {"a": 6.208, "b": 7.123, "c": 4.735}, "sites": [["Ag", "4b", 0.235, 0.1093, 0], ["Ni", "2a", 0, 0.6579, 0.0077], ["P", "2a", 0, 0.3966, 0.5307], ["O", "2a", 0, 0.4003, 0.8553], ["O", "2a", 0, 0.6007, 0.4193], ["O", "4b", 0.1998, 0.2867, 0.4289]], "relaxed_in": "r²SCAN+U (U = 2.4 eV on Ni)", "before_relaxation": {"source": "a calculated one from the Alexandria database", "space_group": "Pmn2_1", "cell": {"a": 6.219, "b": 7.3, "c": 4.868}, "sites": [["Ag", "4b", 0.2389, 0.1078, 0], ["Ni", "2a", 0, 0.6442, 0.0044], ["P", "2a", 0, 0.3916, 0.521], ["O", "2a", 0, 0.3968, 0.8392], ["O", "2a", 0, 0.5907, 0.4062], ["O", "4b", 0.2025, 0.2833, 0.4233]]}}, "notes_on_the_results": {"notes": ["Through its 5 O, Ag shares edges with 2 Ag, 1 Ni and 1 P, and corners with 4 Ag (Ag–O–Ag 67 to 122°), 3 Ni and 3 P. Through its 4 O, Ni shares edges with 2 Ag, and corners with 6 Ag and 4 P. Through its 4 O, P shares edges with 2 Ag, and corners with 6 Ag and 4 Ni.", "The Ag₃PO₄ in the mixture lies 12 meV per atom below a measured form, which is in space group P-43n (COD 1007043).", "Occupations of the d shells' natural orbitals, out of 1 for each spin, with U = 2.4 eV on Ni: Ni, majority 1.00 × 3, 0.99 × 2 and minority 1.00 × 3, 0.16, 0.11.", "The electrons with a U may settle in several states, and this is the lowest that a search found in this cell.", "Its electrons could fill whole bands, but these overlap the next by at least 1.24 eV.", "The crystal comes out as a metal with its U, which suits insulators: a U favours moments, and an order of charges or orbitals that would open a gap can be missed."]}, "run_times": {"relaxation_and_ground_state": ["The learned potential PET-OMat, first guess at the structure, which DFT may not use (16 atoms): 12 s on 4 vCPUs (AMD EPYC).", "r²SCAN+U single point, 9 runs: from 25 s (16 atoms, 48 k-points, spin-polarised) to 47 s (16 atoms, 144 k-points, spin-polarised, light settings) on 4 vCPUs (AMD EPYC), summing to 5.5 min.", "r²SCAN+U single point, 13 runs (spin-polarised): from 16 s (16 atoms, 144 k-points, light settings) to 69 s (32 atoms, 245 k-points) on 16 vCPUs, summing to 7.1 min.", "r²SCAN+U search for the lowest filling of the orbitals, 2 runs (spin-polarised, light settings): 61 s (32 atoms, 9 k-points) and 70 s (16 atoms, 12 k-points) on 4 vCPUs (AMD EPYC).", "r²SCAN+U relaxation (16 atoms, 200 k-points, spin-polarised, 8 steps): 58 s on 16 vCPUs (AMD EPYC).", "r²SCAN+U single point with band energies (32 atoms, 245 k-points, bands at 185 k-points, spin-polarised): 4.3 min on 16 vCPUs (AMD EPYC).", "Together these used 3.8 vCPU-hours."]}}